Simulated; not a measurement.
{"material": "amorphous Hf₇₄Ti₁₈Si₈ oxide", "family": "amorphous high-κ oxides", "design": {"base": "Hf", "second": "Ti", "second_percent": 18, "third": "Si", "third_percent": 8, "fourth": null, "fourth_percent": 0, "nitrogen": 0}, "nominal_atomic_percent": {"Hf": 24.67, "O": 66.67, "Si": 2.67, "Ti": 6.0}, "method": "One cell of this glass, which learned potentials quenched from the melt and DFT then relaxed. One cell's values scatter about the glass's. Springs kept the hot anions from pairing. So fast a quench leaves more disorder than a real glass has, and the composition may really crystallise or unmix. VASP then calculated the cells in r²SCAN+rVV10 at one k-point, without spin. A cell counts as relaxed if no force is over 0.15 eV/Å. A learned potential proposes how the ions follow a strain or a field, and directions in which it slides are pinned. That can leave one cell's modulus a fifth too high. The moduli are Voigt's averages, an upper bound. Neighbours are counted within 1.32 times the cation's usual distance to its three nearest anions, and their means are over the cations. The mean bond length averages each kind of bond's median. The formation energy is from the elements' crystals and molecules, whose runs had their own cutoff and k-meshes, with no correction. The electrons' responses are plain r²SCAN's. The spectrum is of independent electrons on a finer mesh, with the empty bands raised by HSE06's shift. Tauc's line is fitted where α is 30,000 to 200,000 per cm, and no gap is given where it ends well below the cells' lowest transitions. The index is at 633 nm, from ε∞ in a finite field, with that spectrum's dispersion.", "check_against_measurements": {"summary": "Against measurements on dense films and bulk glasses of oxides and oxynitrides, this method's mean error, and its root-mean-square error in a change, were: density 1% low and 5% (45 cases); Young's modulus 18% low and 21% (29 cases); index 1% high and 3% (34 cases); dielectric constant κ 3% low and 37% (76 cases); Tauc gap 13% low and 23% (31 cases, and 1 with no value). Over amorphous materials of all sorts, they were 1% high and 2% for 50 bond lengths, and 1% high and 13% for 53 coordination numbers. No formation energy or thermal conductivity was compared.", "properties": {"density": {"bar": "met", "least_change_taken_as_resolved": "12%"}, "Young's modulus": {"bar": "missed, with an error in a change of 21% (23% among films), against a bar of 11% and 64% for predicting no change", "least_change_taken_as_resolved": "26%"}, "refractive index": {"bar": "missed, with an error in a change of 4.1% among films, against a bar of 3.5% and 19% for predicting no change", "least_change_taken_as_resolved": "7%"}, "dielectric constant κ": {"bar": "missed, with an error in a change of 37% (45% among films), against a bar of 15% and 90% for predicting no change", "least_change_taken_as_resolved": "57%"}, "Tauc gap": {"bar": "missed, with an error in a change of 23%, against a bar of 9% and 39% for predicting no change", "least_change_taken_as_resolved": "26%"}, "mean bond length": {"bar": "missed, with an error in a change of 2.7% among films, against a bar of 2% and 22% for predicting no change", "least_change_taken_as_resolved": "4%"}, "mean coordination number": {"bar": "missed, with an error in a change of 13% (15% among films), against a bar of 10% and 69% for predicting no change", "least_change_taken_as_resolved": "17%"}}}, "atoms_in_the_cell": {"Hf": 25, "O": 66, "Si": 2, "Ti": 6}, "density_g_per_cm3": 7.881, "youngs_modulus_gpa": 109.326, "mean_coordination": 5.909, "mean_bond_length_angstrom": 2.052, "formation_energy_ev_per_atom": -3.553, "bulk_modulus_gpa": 100.227, "shear_modulus_gpa": 41.468, "failures": [], "structure_from_the_learned_potential": {"cubic_cell_side_angstrom": 10.803, "positions_angstrom": {"Hf": [[4.307, 1.641, 4.102], [8.087, 0.17, 10.259], [5.565, 10.083, 1.236], [9.908, 9.117, 5.244], [0.146, 6.91, 1.982], [2.383, 9.644, 0.882], [7.186, 2.939, 0.614], [9.724, 3.961, 2.603], [6.393, 10.178, 4.676], [10.0, 3.914, 5.973], [7.14, 5.397, 8.449], [1.214, 1.592, 3.018], [9.61, 9.668, 1.967], [5.98, 9.855, 8.148], [2.642, 3.78, 6.72], [2.867, 9.781, 5.628], [8.827, 1.367, 4.166], [7.545, 7.834, 0.156], [4.257, 7.454, 2.867], [3.422, 0.614, 9.034], [0.48, 1.748, 10.65], [7.325, 1.936, 7.55], [1.537, 6.496, 4.759], [9.854, 7.063, 7.692], [0.318, 0.782, 6.982]], "O": [[3.112, 4.807, 0.512], [7.772, 0.023, 8.23], [9.228, 9.085, 10.141], [8.477, 7.665, 5.781], [0.868, 7.895, 8.705], [10.407, 0.329, 3.192], [9.005, 7.532, 1.469], [6.519, 9.433, 10.039], [5.819, 7.932, 1.334], [2.078, 6.66, 2.701], [3.044, 2.759, 2.793], [2.574, 0.535, 4.099], [0.25, 7.389, 5.949], [0.532, 8.774, 1.102], [4.752, 5.469, 2.706], [2.203, 1.947, 9.751], [10.428, 3.332, 9.886], [3.263, 8.151, 6.952], [5.806, 8.155, 4.137], [9.191, 2.441, 6.983], [3.633, 3.809, 8.443], [3.841, 2.822, 5.593], [6.584, 5.673, 4.778], [10.647, 5.547, 3.577], [1.82, 9.963, 9.705], [4.138, 9.421, 8.784], [10.274, 5.222, 0.943], [5.588, 0.258, 3.047], [0.946, 2.634, 6.752], [3.446, 6.362, 8.621], [3.014, 8.049, 4.486], [7.711, 9.715, 1.263], [8.194, 4.7, 10.149], [0.338, 2.866, 1.651], [9.6, 0.324, 5.74], [5.62, 3.039, 3.137], [3.307, 5.71, 5.995], [10.492, 8.326, 3.469], [1.034, 4.849, 5.858], [8.029, 7.214, 8.84], [8.404, 3.68, 4.465], [0.909, 9.982, 5.663], [6.565, 1.031, 0.603], [6.546, 3.722, 7.615], [4.611, 0.009, 5.469], [7.082, 1.222, 5.392], [7.734, 4.668, 2.053], [9.935, 9.188, 7.529], [2.951, 7.85, 10.794], [10.428, 5.858, 9.186], [8.296, 10.021, 3.873], [8.433, 2.262, 2.252], [10.573, 2.683, 4.209], [6.44, 9.081, 6.4], [8.962, 5.304, 7.018], [5.315, 0.95, 8.189], [1.561, 0.623, 1.331], [5.634, 6.643, 7.088], [7.853, 2.16, 9.647], [10.595, 0.568, 8.905], [4.023, 0.003, 0.161], [2.385, 0.292, 7.286], [9.777, 0.458, 0.565], [5.743, 5.788, 9.785], [5.278, 3.582, 0.39], [3.817, 9.297, 2.226]], "Si": [[9.858, 4.782, 10.197], [3.983, 6.705, 7.1]], "Ti": [[4.16, 4.848, 9.83], [6.725, 7.292, 5.565], [6.818, 4.356, 3.596], [4.111, 4.009, 1.839], [2.698, 8.18, 9.087], [10.721, 9.458, 9.195]]}}, "structure_relaxed_by_dft": {"cubic_cell_side_angstrom": 10.729, "positions_angstrom": {"Hf": [[4.34, 1.623, 4.095], [8.041, 0.172, 10.176], [5.542, 9.987, 1.217], [9.846, 9.097, 5.165], [0.198, 6.859, 1.924], [2.396, 9.587, 0.884], [7.115, 2.925, 0.609], [9.662, 3.96, 2.588], [6.359, 10.058, 4.642], [9.921, 3.9, 5.936], [7.079, 5.37, 8.349], [1.206, 1.572, 3.062], [9.541, 9.58, 1.949], [5.948, 9.757, 8.087], [2.616, 3.774, 6.687], [2.818, 9.746, 5.608], [8.719, 1.399, 4.119], [7.497, 7.737, 0.14], [4.215, 7.366, 2.83], [3.402, 0.643, 8.958], [0.489, 1.74, 10.633], [7.22, 1.916, 7.481], [1.517, 6.488, 4.731], [9.785, 7.055, 7.617], [0.214, 0.799, 6.946]], "O": [[3.089, 4.832, 0.555], [7.719, 0.014, 8.152], [9.151, 8.999, 10.078], [8.464, 7.613, 5.731], [0.845, 7.839, 8.678], [10.319, 0.316, 3.207], [8.968, 7.46, 1.467], [6.467, 9.345, 9.973], [5.781, 7.83, 1.328], [2.146, 6.586, 2.659], [3.043, 2.745, 2.802], [2.618, 0.515, 4.059], [0.275, 7.418, 5.923], [0.541, 8.701, 1.039], [4.851, 5.376, 2.745], [2.215, 1.961, 9.754], [10.306, 3.275, 9.832], [3.184, 8.078, 6.9], [5.783, 8.038, 4.111], [9.122, 2.417, 6.948], [3.619, 3.74, 8.399], [3.823, 2.808, 5.568], [6.559, 5.556, 4.852], [10.616, 5.52, 3.547], [1.823, 9.91, 9.644], [4.096, 9.362, 8.69], [10.212, 5.183, 0.915], [5.566, 0.219, 3.028], [0.93, 2.628, 6.676], [3.387, 6.282, 8.539], [2.987, 8.024, 4.451], [7.654, 9.627, 1.247], [8.11, 4.695, 10.076], [0.375, 2.861, 1.682], [9.416, 0.325, 5.707], [5.635, 2.951, 3.033], [3.31, 5.659, 5.889], [10.51, 8.255, 3.43], [0.993, 4.894, 5.904], [7.954, 7.198, 8.751], [8.339, 3.661, 4.408], [0.865, 10.037, 5.554], [6.517, 1.019, 0.602], [6.449, 3.702, 7.55], [4.596, 10.702, 5.468], [6.956, 1.24, 5.321], [7.671, 4.659, 2.016], [9.908, 9.193, 7.485], [2.972, 7.782, 10.724], [10.359, 5.787, 9.064], [8.235, 9.904, 3.814], [8.403, 2.255, 2.192], [10.49, 2.675, 4.198], [6.431, 8.978, 6.359], [8.841, 5.287, 6.966], [5.292, 0.949, 8.115], [1.553, 0.604, 1.373], [5.585, 6.599, 7.06], [7.769, 2.154, 9.561], [10.498, 0.59, 8.897], [4.003, 10.728, 0.142], [2.314, 0.304, 7.259], [9.716, 0.432, 0.589], [5.691, 5.776, 9.731], [5.196, 3.541, 0.358], [3.815, 9.219, 2.222]], "Si": [[9.775, 4.744, 10.102], [3.937, 6.645, 7.027]], "Ti": [[4.131, 4.815, 9.776], [6.711, 7.205, 5.53], [6.702, 4.361, 3.525], [4.075, 3.977, 1.832], [2.679, 8.118, 9.019], [10.664, 9.412, 9.178]]}}, "run_times": ["melt and quench on the learned potential PET-MAD-S 1.6 (with VASP's single points, to correct its pressure), 6 runs (99 to 102 atoms): 3,633 to 9,585 s each on 4 vCPUs (AMD EPYC, Intel Xeon).", "r²SCAN+rVV10 relaxation in VASP, 6 runs (99 to 102 atoms): 624 to 1,698 s each on 16 vCPUs (AMD EPYC).", "r²SCAN response to a field in VASP, 4 runs (99 to 102 atoms): 1,945 to 2,743 s each on 16 vCPUs (AMD EPYC).", "r²SCAN+rVV10 force constants in VASP, 4 runs (99 to 102 atoms): 998 to 2,380 s each on 16 vCPUs (AMD EPYC).", "r²SCAN+rVV10 elastic constants in VASP, 6 runs (99 to 102 atoms): 1,364 to 2,840 s each on 16 vCPUs (AMD EPYC, Intel Xeon).", "HSE06 levels in VASP, 4 runs (99 to 102 atoms): 285 to 321 s each on 16 vCPUs (AMD EPYC).", "r²SCAN optical spectrum in VASP, 4 runs (99 to 102 atoms): 704 to 958 s each on 16 vCPUs (AMD EPYC, Intel Xeon)."]}